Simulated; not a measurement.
{"formula": "CeAl", "space_group": "Cmcm", "property": "magnetic moments under pressure", "method": {"name": "r²SCAN, from cells of slightly less and more volume with the shape and atoms relaxed, at 0 K", "program": "dft", "known_error": "In our tests of r²SCAN on three strongly magnetic metals, the net moment's fall with pressure was within 12% of the measured one in two of them, but three times too small in YFe₂, and in 29 crystals whose d ln m/d ln V was 1 or more, another meta-GGA found no magnetic order in half, and typically differed by a factor of two in the rest."}, "notes": ["The remaining notes are on the crystal's structure and ground state.", "r²SCAN leaves the 4f electron of trivalent Ce at the Fermi level, which can make an insulator a metal. A partly filled 4f shell has several states in r²SCAN, and a calculation can end in one that is up to 0.1 eV per atom above the lowest.", "r²SCAN can give a metal moments that are too large, or that the real one lacks, and can choose the wrong order."], "caution": "Some of these results are doubtful; see the notes after them.", "values": {"log_moment_slope_with_log_volume": null, "hydrostatic_bulk_modulus_GPa": null}, "structure": {"cell": {"a": 9.305, "b": 7.648, "c": 5.626}, "sites": [["Ce", "8g", 0.1803, 0.3348, 0.25], ["Al", "4a", 0, 0, 0], ["Al", "4c", 0, 0.6924, 0.25]], "relaxed_in": "r²SCAN", "starting_structure": "a calculated one from the Materials Project"}, "ground_state": {"method": "r²SCAN", "program": "dft", "energy_above_hull_meV_per_atom": 13, "magnetic_order": "ferromagnetic", "kind_of_order_is_decided_in_this_method": false}, "notes_on_the_results": {"notes": ["The moments end in another state, even with no strain, so the numbers that follow may be far off, and don't count as results. With 2% less and more volume (steps of 0.02 in ln V), and the shape and atoms relaxed, in the same magnetic order, the pressure changes by +0.68 and −1.13 GPa, which is a bulk modulus of 45.1 GPa. Each 1% of volume changes a by 0.16%, b by 0.35% and c by 0.48%. The integral of the spin density's size, which is 0.58 μB per atom, changes by −1.14% when squeezed and by +0.63% when stretched, but some spins turn over, so no slope is given.", "Its elastic constants didn't settle whether the structure is mechanically stable, and these results are for it with its symmetry kept.", "The remaining notes are on the crystal's structure and ground state.", "A distortion to a lower symmetry shifts atoms by up to 0.01 Å, which is averaged out in the structure that is given."]}, "run_times": {"this_property": ["r²SCAN relaxation in a fixed cell, with its SCF unconverged, 9 runs (32 atoms, 135 k-points, spin-polarised): 12 to 18 min each on 16 vCPUs (AMD EPYC), summing to 2.3 h.", "r²SCAN relaxation in a fixed cell, 9 runs (32 atoms, 135 k-points, spin-polarised): from 51 min to 3.3 h (both of those: 4 steps) on 32 vCPUs, summing to 13 h.", "Together these used 445 vCPU-hours."]}}